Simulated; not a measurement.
{"formula": "MgZn3Se4", "space_group": "I-42m", "property": "point defect", "of": {"defect": "Li on Mg's site"}, "method": {"name": "r²SCAN supercell at one k-point, searched from several starting structures in PBEsol, corrected for its size, and set against HSE06's band edges", "program": "VASP 6.6.1, with our DFT code for the band edges and the permittivity, and pydefect 0.10.1 for the correction", "known_error": "Twenty-four acceptors' levels were 0.26 eV from measured ones on average, and mostly too deep, and localised holes were up to 0.8 eV too deep; formation energies were 0.5 eV off for Schottky and Frenkel pairs, nearly all in halides, and a like calculation of neutral oxygen vacancies was 0.8 eV off."}, "notes": ["Charges from +1 to −1 were calculated, in a supercell of 48 atoms whose images lie 10.7 Å apart. There, at one mean-value k-point, away from Γ, VASP relaxed eight defect structures with PBEsol, and then, with r²SCAN, the best at each charge that the defect held. A relaxation stops, often at its first step in the second functional, once it is predicted to gain under 4 meV more in the first or 8 meV in the second, and that gain is counted. One that runs out of steps may have up to 50 meV left. The size correction (after Kumagai and Oba) uses a static permittivity of 8.7.", "The remaining notes are on the crystal's structure and ground state.", "The gap in r²SCAN is typically 20 to 30% too narrow, by our tests."], "caution": "Some of these results are doubtful; see the notes after them.", "structure": {"cell": {"a": 5.739, "c": 11.464}, "sites": [["Mg", "2a", 0, 0, 0], ["Zn", "2b", 0, 0, 0.5], ["Zn", "4d", 0, 0.5, 0.25], ["Se", "8i", 0.2422, 0.2422, 0.3718]], "relaxed_in": "r²SCAN", "starting_structure": "a calculated one from the Alexandria database"}, "values": {"host_band_gap_eV": 2.68, "stable_charges": [0, -1], "further_charges_may_be_stable": true, "transition_levels": [{"charges": "0/-1", "above_valence_band_eV": 0.39, "below_conduction_band_eV": 2.29, "kind": "hole localised at the defect"}], "formation_energy_with_fermi_level_at_valence_band_top_eV": {"+1": 1.07, "0": 0.97, "-1": 1.36}, "formation_energy_with_fermi_level_in_mid_gap_eV": 0.02, "growth_for_these_energies": {"favours_the_defect": "most", "chemical_potentials_from_elements_at_0_K_eV": {"Li": -2.13, "Mg": -2.91}, "in_equilibrium_with": ["the phases into which the crystal would decompose, in its place", "solid ZnSe from the Materials Project", "solid Li₂Se from the Materials Project", "solid MgSe₂ from the Materials Project"]}, "unpaired_electrons": {"0": 1, "-1": 0}, "capture_of_a_carrier": {"charge_before": 0, "captures": "electron", "zero_phonon_line_eV": 2.29, "relaxation_energy_eV": 0.54, "mean_phonon_energy_meV": 23, "huang_rhys_factor": 23.1, "classical_barrier_to_nonradiative_capture_eV": 1.43, "emission_peak_if_radiative_eV": 1.75, "emission_width_at_300_K_eV": 0.41}}, "ground_state": {"method": "r²SCAN", "program": "our DFT code", "energy_above_hull_meV_per_atom": 11, "magnetic_order": "none"}, "notes_on_the_results": {"notes": ["Aligned by the mean electrostatic potential, HSE06's valence-band top lies 0.34 eV below r²SCAN's, and its conduction-band bottom 0.16 eV above r²SCAN's, whose gap is 2.18 eV with the supercell's settings. Unless it is said below, a deep level stays put while those edges move, so its depth changes by that edge's shift.", "At the level (0/−1) the hole is localised on a single Se (one with 1 Li and 3 Zn neighbours). Its energy is taken from the orbital that it empties, in the distorted cell with that orbital filled, since r²SCAN would spread it out, and moves with the valence-band top from r²SCAN to HSE06. It isn't known whether the defect can turn positive, since no starting structure put a second hole into the first one's distortion.", "At a charge of −1, it has 4 Se at 2.49 Å, where Mg had 4 Se at 2.56 Å. At a charge of 0 the defect has the localised hole. 58% of its orbital is on one Se, with 7% on another Se nearby. The first Se's 3 bonds to Zn, of 2.43 Å, lengthen by 0.06 Å, and its bond to Li, of 2.50 Å, lengthens by 0.53 Å. The Se moves 0.35 Å relative to those neighbours.", "At a charge of +1 it or the atoms near it can rearrange, but the best such structure that was found misses being stable by 0.11 eV where it comes nearest: it has 4 Se at 2.39 to 2.54 Å, where Mg had 4 Se at 2.56 Å, and lies 0.5 Å off the site, and 2 Se atoms have moved 0.9 Å off their sites.", "These energies put the crystal 11 meV per atom above its competing phases of other formulas, which is within the functional's error, so it is taken as level with them, which narrows the chemical potentials' range or fixes them.", "At a charge of 0 the defect can capture an electron from the conduction-band bottom, which frees 2.29 eV. The atoms then move, by 3.6 amu^½ Å in mass-weighted distance, and give 0.54 eV to phonons, so the emission peaks at 1.75 eV. Of that relaxation, 0.12 eV is the correction for the cell's size, mostly for the ions' polarisation beyond it. The motion and its forces are only those within the cell. By the forces that set off that motion, the phonons' mean energy is 23 meV, and so the Huang–Rhys factor is 23. That makes the band 0.26 eV wide at half its height in the cold, and 0.41 eV at 300 K. The two states' parabolas cross 1.4 eV up, which is the classical barrier to capture without light. Any error in HSE06's gap passes into these energies. Stiff modes rule the phonons' mean energy, so the Huang–Rhys factor is a lower bound. In our tests in GaN, this method's emission peaks were 0.15 to 0.9 eV too low.", "With the Fermi level less than 1.32 eV below the conduction-band bottom its energy is below zero, so it would form until it had pushed the Fermi level back.", "Only the nearest neighbours are listed, so longer bonds may be left out. HSE06 often makes so wide a gap too narrow, by a few tenths of an eV or, in the widest, by over 2 eV, so levels may lie further from one edge or both than is given, and one just inside the true gap may be missed. The edges' error also passes into the formation energies of charged states, and of those with a shallow or localised carrier."]}, "run_times": {"this_property": ["Our DFT code, r²SCAN single point (8 atoms, 75 k-points): 8 s on 4 vCPUs (Intel Xeon 6975P-C).", "Our DFT code, HSE06 single point with band energies (8 atoms, 75 k-points, bands at 1 k-point): 45 s on 16 vCPUs (Intel Xeon).", "Our DFT code, r²SCAN single point with band energies (8 atoms, 5×5×5 k-mesh, bands at 4 k-points): 6 s on 4 vCPUs (Intel Xeon 6975P-C).", "Our DFT code, r²SCAN DFPT Γ-point phonons, permittivity and Born charges with their ground state (8 atoms, 75 k-points, further k-points of its own for the field's response): 2.3 min on 4 vCPUs (Intel Xeon Platinum 8488C).", "pydefect, finite-size charge corrections, 10 runs: 2 to 3 s each on 4 vCPUs, summing to 21 s.", "Its runs, timed or not, include those on the perfect crystal, and any on an element, but not those behind its hull of competing phases."]}}